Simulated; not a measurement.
{"formula": "Cs3TlU2Se6", "space_group": "C2/m", "property": "band gap", "method": {"name": "HSE06, without phonons or spin–orbit coupling", "program": "dft", "known_error": "We have no test on such magnets, and in our tests on four magnetic dioxides of actinides HSE06 missed the measured gap by 0.3 eV on average."}, "notes": ["Whether the gap is direct is judged in the zone of the magnetic cell, which is twice as large as the crystal's primitive cell and folds its bands.", "Spin–orbit coupling, which is left out, splits a partly filled f shell, and may change this gap markedly.", "The remaining notes are on the crystal's structure and ground state.", "A partly filled 5f shell has several states in r²SCAN, and a calculation can end in one that is up to 0.1 eV per atom above the lowest, with another gap and another ranking of the magnetic orders.", "The ground state's moments on uranium are the spins alone, without the orbital moments that spin–orbit coupling brings. The real moments on uranium, and their order, may be quite different, or they may vanish.", "r²SCAN puts the filled 5f levels of uranium too high and the empty ones too low, so the real gap may be much wider than r²SCAN's.", "r²SCAN+rVV10 can choose the wrong magnetic order, or give one to a crystal that really has none."], "caution": "The crystal's structure or ground state is in some doubt; see the notes after the results.", "structure": {"cell": {"a": 20.536, "b": 4.353, "c": 9.756, "beta": 107.51}, "sites": [["Cs", "2a", 0, 0, 0], ["Cs", "4i", 0.3503, 0, 0.6637], ["Tl", "2c", 0, 0, 0.5], ["U", "4i", 0.3287, 0, 0.1658], ["Se", "4i", 0.1731, 0, 0.6442], ["Se", "4i", 0.1814, 0, 0.0476], ["Se", "4i", 0.4656, 0, 0.2455]], "relaxed_in": "r²SCAN+rVV10", "starting_structure": "a calculated one from the Alexandria database"}, "values": {"band_gap_eV": 1.71, "gap_type": "indirect, but nearly direct", "least_direct_gap_eV": 1.72, "band_gap_with_spin_orbit_eV": null}, "ground_state": {"method": "r²SCAN+rVV10", "program": "dft", "energy_above_hull_meV_per_atom": 0, "band_gap_eV": 0.43, "band_gap_with_spin_orbit_eV": 0.31, "magnetic_order": "antiferromagnetic"}, "notes_on_the_results": {"notes": ["HSE06 with spin–orbit coupling isn't set up here for magnets. The change that the coupling makes in r²SCAN+rVV10 would leave a gap of 1.59 eV, but what it does to this partly filled shell there needn't hold in HSE06.", "The remaining notes are on the crystal's structure and ground state.", "The ground state's band edges weren't searched for again with spin–orbit coupling, so its gap with that may be too wide."]}, "run_times": {"this_property": ["HSE06 single point with band energies, 2 runs (24 atoms, 15 k-points, bands at 7 k-points, spin-polarised): 67 to 70 min each on 32 vCPUs (Intel Xeon).", "PBEsol+U single point, 2 runs (24 atoms, 6 k-points, spin-polarised): 62 s to 10 min each on 4 vCPUs (Intel Xeon).", "PBEsol+U search for the lowest filling of the orbitals (24 atoms, 6 k-points, spin-polarised, light settings): 23 min on 4 vCPUs (Intel Xeon).", "Together these used 76 vCPU-hours."]}}